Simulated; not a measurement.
{"film": "NiSi2", "face": "NiSi₂(111)", "precursor": "Ni(CH2CHCH2)2", "co_reactants": ["SiH4", "H2"], "about": "A calculated cycle of thermal atomic layer deposition (ALD), in growth on one face of the film itself, so it says nothing of nucleation on another material. Its values are calculated, and use a measurement only where they say so. The precursor and the process may never have been tried, and volatility wasn't calculated. * marks an adsorbed species, (g) a gas and (s) a solid. Formulas show which atoms are joined, and no multiple bonds.", "caveat": "In rev-vdW-DF2's tests of this slab with Cl, CO and an adatom, a finer k-mesh than the energies' moved an energy of adsorption by up to 0.02 eV (2.5%), a wider cell (where the site was the same) by 0.009 eV (1.1%), and more held layers by 0.01 eV (1.2%), where the percentages are of those energies' mean size.", "series": ["Thermal ALD on NiSi₂(111) with SiH4 and then H2, in which the metal's precursor changes", "Thermal ALD on NiSi₂(111) from Ni(CH2CHCH2)2, in which the co-reactant changes", "Thermal ALD from Ni(CH2CHCH2)2 and SiH4 and then H2, in which the film or its face changes"], "conditions": "Ni(CH2CHCH2)2 at 10 Pa for 2 s, then SiH4 at 100 Pa for 10 s, then H2 at 100 Pa for 10 s, each followed by 5 s in vacuum.", "method": {"slab": "The slab was cut from the crystal at rev-vdW-DF2's lattice (a = 5.437 Å), and is 10.9 Å thick, with its lowest 50% of atoms held and Si outermost. In rev-vdW-DF2 it had the lowest surface energy of 18 endings of 9 low-index faces that aren't polar, each in its smallest cell, at chemical potentials midway between those of the film's equilibria with its two neighbouring solids.", "dft": "Plane-wave PAW DFT in our DFT code. Each adsorbed fragment and each step was calculated alone on a slab about 11 to 14 Å wide. Learned potentials proposed poses and paths, and rev-vdW-DF2 gave the structures and the adsorbates' harmonic vibrations. r²SCAN+rVV10, optB88-vdW and RPBE are single points on those. optB88-vdW is close kin to rev-vdW-DF2, so their agreement shows little. RPBE has no dispersion, and can leave a molecule unbound on those structures, which acts as a false barrier to its landing, so its kinetics means little for bulky precursors.", "network": "The steps were listed by rule: the loss of each ligand, the scissions of small fragments, chosen transfers of H and of ligands, and the ways to volatile products. A step outside that list may be faster. A metal complex or silane that any of our cycles doses is taken only in the pose in which it lands, even where a step makes it on the face. Some have a form that is lower by 0.2 to about 2 eV, so such a step can be far too slow. A larger ligand breaks down only by the one or two routes that a rough search with the learned potential PET-MAD found easiest, and takes H in one order. That choice matters: for one Ru precursor, adding other cycles' carbon fragments cut the growth 7 to 600 times, and the precursor's own deposition thousands of times.", "rates": "Harmonic transition-state theory, on the adsorbates' own modes less a saddle's lowest, with those under 50 cm⁻¹ raised to that, and ideal gases with their full entropy. There's no tunnelling, and equivalent paths count once. Diffusion and a molecule's landing in its adsorbed state are assumed to have no barrier. An atom joins or leaves a solid, with no barrier, as a bare adatom. On a flat face a lone one usually lies well above the solid, so the last ligand may leave more easily at a real step or island. A metal atom can also do so with one of the face's O, as at a kink, and in a further run with one halogen. Either can give etching, which may or may not be real. Where DFT's layers of a compound film's own elements, or of Al or Zn, gather into islands, atoms also pass straight between those and the solids, which can speed etching as well as growth, though a step's values are a lone adatom's. Other atoms first have to leave theirs.", "simulation": "Our own mean-field rate equations, with 15 sites a nm² and nothing fitted to measurements, ran from the clean face for up to 100 cycles. Residues can go on building up for thousands, so even a growth that isn't marked as still changing may later fall, or stop. By-products never return, one with a metal, Si or B but no C or H leaves no faster than its vapour pressure in that functional allows (where it isn't also a reactant, and the calculated solids and 100 Pa of O2 can make it up; RPBE's is often many powers of ten above the others', and can give false etching), and the face keeps its structure. In a cycle, residues stay on top and block the face, and a solid that their chemical potentials favour is only noted. The precursor was also run by itself, on the steps that all its cycles on this face share, and once more with its metal's carbides, nitrides, oxides and phosphides free to grow and one atomic layer of the film within reach. Any carbon of its own can also become graphite, with no barrier, in a third such run, and in no other. In those three its own O, and its N except on a nitride, are crowded as its other fragments are. No other solid has a surface of its own, so the model can miss the growth of an oxide that ends a real window. The cycles ended sooner only where they repeated exactly, or were very slow to integrate. Any others are marked as still changing if their deposit varied by over 5% plus 0.005 atoms a nm² in the last 30, unless they swing. A swing's mean can depend on the time steps. The metal and each calculated compound of the film's two elements can grow, with no barrier to nucleation or to mixing, though a bare metal atom reaches a compound only through its pure solid, and one atomic layer of the earlier film can react in each cycle, or in the whole of a reactant's run by itself. Many windows rest on that depth. Si or B that nothing takes up stays adsorbed, so its dose limits itself by assumption. Bare foreign adatoms that are under 1e-20 a site name no solid, unless the face also holds islands of them, or bare carbon chains.", "crowding": "A fragment's binding weakens as in DFT's layers of it, or of one with the same two or more atoms other than H, and steeply beyond the densest, which a small cell can make too sharp for a large ligand. Any other, and NH3, is raised by the layer's spreading pressure times its van der Waals footprint, and if it's volatile by at most its binding. Any attraction in DFT's layers is left out, unless single atoms gather into islands. A gas with a calculated vapour pressure counts as volatile above 1e-4 Pa, a sharp switch that can itself start or stop the growth. Only this cycle's own layers lend their curves, so another cycle on this face may crowd the same fragment differently. A molecule that may lie on top of the layer takes almost no room, so one that evaporates slowly can pile up past a layer. A metal complex's saddle is raised as its reactants are, and any other by the mean of its two sides. There are no hydrogen bonds between unlike species, so NH3 and H2O are hindered too much. In 5678 of our rev-vdW-DF2 calculations of a fragment or a saddle in a layer of another, made after this rule was chosen, the mean rise was 0.52 eV, and 0.80 eV by this rule, whose mean error was 0.50 eV (77% of the rises' mean size). 40% of those layers were of O, CO, Cl or F, and 75% on pure metals. A full layer can jam, since a step's products need their whole size in it, which can give a false lack of growth. Growth can be very sensitive to those sizes: making one residue 7% smaller cut one cycle's a hundredfold, and giving fragments that differ only in H their own sizes, in place of one, moved some onsets by over 200 K, in several functionals alike. The model also assumes that H crowds only H, that bare metal atoms crowd only each other, that a co-reactant's own O, N, halogen, Si, B, Al or Zn species crowd only each other (but for O beside a halide or oxide precursor), and that all the rest crowd each other. In DFT's layers those groups do crowd each other. The assumption stands in for a real layer's defects and for reactions on top of it, so the groups' amounts can add up to more than a real face holds. One further run has a single group. Where a layer was calculated in two cells, and its lone fragment binds more strongly in the wider one than in the narrower, that gain is left out, as is any smaller repulsion."}, "checks_against_measurements": ["This model missed our pass mark against published processes (70% of each outcome right, and temperatures within 50 K, better than guessing their median and 75% in order). So did an earlier version, whose cases guided its changes. It ran at its own doses, on flat faces, and is fitted to no case, but wasn't built blind to any. Growth counted, self-limited or not, at any temperature that the paper tried, unless one foreign solid stayed favoured. The figures are rev-vdW-DF2's. Its new cases are too few for a pass. Of 6 processes that grew the metal, it grew it in 3, but all of those are just old cases with one more dose. In 6 that grew an oxide or a nitride, it grew no metal, but nothing else either. For 7 precursors, its temperatures of decomposition were a mean 219 K from the published ones (42% of the absolute temperature; +162 K with its sign), or 120 K (23%; +40 K) if their carbon can become graphite, against 85 K for guessing their median. Many of the published ones are only upper bounds, and one is disputed. On the old cases, which are no test of the changes, it grew the metal in 19 of the 24 that did (RPBE in 4, and rev-vdW-DF2 in 2 if every adsorbate crowds every other), and wrongly in 3 of the 11 that didn't. It was off by 78 K (16%; +58 K) in 18 lowest reported temperatures of growth, against 47 K for guessing, and by 267 K (50%; +255 K) in 8 of decomposition, or 126 K (24%; +37 K) with graphite, against 86 K. Temperatures outside 50 to 650 °C count as those ends, and without graphite 9 of the 15 precursors didn't decompose below 650 °C. Most of the processes that grew the metal burn the ligands of Ru, Rh or Ir, and none confirms the model's growth from a chloride, or of a silicide or an aluminide.", "Against the tabulated enthalpies of 26 whole reactions of 12 precursors (halides, carbonyls and RuO₄), for each molecule of precursor, the mean absolute error was 1.57 eV (47% of the mean size) in rev-vdW-DF2, 1.59 (47%) in r²SCAN+rVV10, 1.94 (57%) in optB88-vdW and 1.76 (52%) in RPBE. Every one was too far uphill in every method, so the methods' spread doesn't show this error. VASP repeated three of them in all but RPBE, and was a further 0.05 to 0.36 eV uphill (2% to 13% of the error). In rev-vdW-DF2, 93 differences between them of over 0.3 eV (5.1 on average) were 15% off, and 95% had the right sign. So rev-vdW-DF2 missed our pass mark (0.5 eV and 15%). For 3 that burn two precursors' ligands, the mean absolute error was 5.53 eV (8.9% of the mean size) in rev-vdW-DF2, 4.46 (7.1%) in r²SCAN+rVV10, 5.67 (9.1%) in optB88-vdW and 4.88 (7.8%) in RPBE. So rev-vdW-DF2 missed our pass mark (the same).", "Against 15 barriers of small molecules on Ru, Rh, Ir and NiAl, derived from measurements (three are those of functionals that match molecular beams, one of them RPBE), the mean absolute error was 0.41 eV (46% of the mean size) in rev-vdW-DF2, 0.50 (55%) in r²SCAN+rVV10, 0.35 (39%) in optB88-vdW and 0.16 (18%) in RPBE. On average rev-vdW-DF2 put the 7 from the gas 0.56 eV (77%) too low, the 5 splittings on the surface 0.29 eV (31%) too low and the 3 recombinations 0.28 eV (22%) too high. In rev-vdW-DF2, 29 differences between them of over 0.2 eV (0.87 on average) were 58% off, and 86% had the right sign. So rev-vdW-DF2 missed our pass mark (0.2 eV and 25%, with differences under 50% off and 85% right in sign). RPBE met it. Trends between faces are barely tested. No measured case had a halogen, a precursor or a large ligand, or was on Mo or a silicide.", "Against 9 binding energies of H, O and small molecules on Ru, Rh and Ir, derived from measurements, the mean absolute error was 0.33 eV (29% of the mean size) in rev-vdW-DF2, 0.49 (43%) in r²SCAN+rVV10, 0.33 (29%) in optB88-vdW and 0.29 (25%) in RPBE. In rev-vdW-DF2, all of them were too strong. RPBE's error is mostly that of NH₃ and two alkanes, which it binds too weakly or not at all. In rev-vdW-DF2, 7 differences between them of over 0.2 eV (0.61 on average) were 25% off, and 100% had the right sign. So rev-vdW-DF2 missed our pass mark (0.2 eV and 25%, with differences under 50% off and 85% right in sign). Trends between faces are barely tested. No measured case had a halogen, a precursor or a large ligand, or was on Mo or a compound."], "this_network": {"fragments": 40, "steps": {"with a saddle": 56, "with no saddle on their lowest proposed path": 3}, "layers": 11}, "how_steps_are_given": "Each functional's list is the reaction energy and the barrier (electronic, in eV), and log10 of the rate constant per second at 200, 300 and 400 °C. All are for the bare face, and count from reactants that lie apart, so crowding changes them. A rate is the constant times each reactant's coverage, and a landing's is for one site at its dose's pressure. The bonds and the prefactor are rev-vdW-DF2's, and the prefactor goes with the electronic barrier at 300 °C. The lists of fastest steps rank only scissions, chosen transfers and desorption, and not additions or most other reverse steps, which may be faster.", "cycle": {"simulation": "rev-vdW-DF2's at 225 °C", "outcome": "self-limited growth, off the film's composition, with solid C favoured", "its last cycle's balance for each Ni atom, to two figures, without traces but with side reactions, which an endless supply of gas can make huge": "Ni(CH2CHCH2)2(g) + 0.33 SiH4(g) → 0.008 Ni31Si12(s) + 0.24 Ni3Si(s) + 1.7 CH3CHCH2(g) + 0.3 CH2CCH2(g)", "route": "One closed route along that cycle's net flows, for one unit of Ni3Si. Others run beside it, so its net reaction needn't be the balance.", "net": {"reaction": "3 Ni(CH2CHCH2)2(g) + H2(g) + SiH4(g) → Ni3Si(s) + 6 CH3CHCH2(g)", "electronic energy, and free energy at 200, 300 and 400 °C with each gas at 1 bar, in eV": {"rev-vdW-DF2": [-6.96, -7.7, -7.96, -8.21], "r²SCAN+rVV10": [-7.16, -7.9, -8.16, -8.41], "optB88-vdW": [-6.73, -7.47, -7.73, -7.98], "RPBE": [-6.77, -7.51, -7.77, -8.01]}, "agreement": "The functionals agree on the sign at 300 °C, where they differ by up to 0.43 eV, or 5% of its mean size.", "by_other_methods": {"about": "Enthalpy at 298 K, partly from measurement. The gases and the solid's free atoms are in each method, in Gaussians, with rev-vdW-DF2's vibrations. The atoms condense by their elements' measured enthalpies of sublimation (CRC Handbook, 2000), and a compound forms from its elements in rev-vdW-DF2. It has no spin–orbit coupling, whose lowering of a heavy atom would put deposition further downhill. No rate or simulation uses it. Against the tabulated enthalpies of 12 reductions of gaseous halides and oxides by H₂, the mean absolute error was 0.46 eV (20% of the mean size) in ωB97M-V, 0.55 (23%) in ωB97M(2) and 0.35 (15%) in CCSD(T). So ωB97M-V missed our pass mark (0.5 eV and 15%). On the 26 reactions by which the slabs' methods were checked, the mean absolute error was 0.72 eV (21% of the mean size) in ωB97M-V, 0.85 (25%) in ωB97M(2) and 0.32 (9.4%) in CCSD(T). On the 3 that burn ligands, the mean absolute error was 1.68 eV (2.7% of the mean size) in ωB97M-V, 1.68 (2.7%) in ωB97M(2) and 0.32 (2.1%) in CCSD(T) (on the 1 that gave a value). No scored case had Rh or Ir. The double hybrid ωB97M(2) can break down on Ni and Co complexes: it gives 4.0 eV for Ni(CO)4 → Ni + 4 CO, over twice CCSD(T)'s 1.9. No scored case had Co.", "enthalpy_at_25_°C_eV": {"CCSD(T)": -6.3, "ωB97M-V": -8.88, "ωB97M(2)": -3.5}}}, "doses": [{"dose": "Ni(CH2CHCH2)2", "sum": "3 Ni(CH2CHCH2)2(g) + 3 Ni* → 6 Ni(CH2CHCH2)*", "steps": [{"step": "Ni(CH2CHCH2)2(g) → Ni(CH2CHCH2)2*", "times": "3", "rev-vdW-DF2": [-2.9, 0.0, 3.8, 3.8, 3.8], "r²SCAN+rVV10": [-3.17, 0.0, 3.8, 3.8, 3.8], "optB88-vdW": [-2.99, 0.0, 3.8, 3.8, 3.8], "RPBE": [-1.52, 0.0, 3.8, 3.8, 3.8]}, {"step": "Ni(CH2CHCH2)2* → Ni(CH2CHCH2)* + CH2CHCH2*", "times": "3", "rev-vdW-DF2": [-0.58, 0.17, 11.3, 11.7, 11.9], "r²SCAN+rVV10": [-0.65, 0.15, 11.5, 11.8, 12.1], "optB88-vdW": [-0.49, 0.15, 11.5, 11.8, 12.0], "RPBE": [-0.61, 0.08, 12.3, 12.5, 12.6], "bonds_at_the_saddle": "Ni–C 2.82 Å", "log10_prefactor": 13.1}, {"step": "Ni* + CH2CHCH2* → Ni(CH2CHCH2)*", "times": "3", "rev-vdW-DF2": [-0.27, 0.6, 7.1, 8.3, 9.1], "r²SCAN+rVV10": [-0.3, 0.67, 6.4, 7.7, 8.6], "optB88-vdW": [-0.24, 0.58, 7.4, 8.5, 9.3], "RPBE": [-0.3, 0.52, 8.0, 9.0, 9.7], "bonds_at_the_saddle": "Ni–C 2.02 Å", "log10_prefactor": 13.6}]}, {"dose": "SiH4", "sum": "4 Ni(CH2CHCH2)* + SiH4(g) → 1/12 Ni31Si12(s) + 17/12 Ni* + 4 CH3CHCH2(g)", "steps": [{"step": "Ni(CH2CHCH2)* → Ni* + CH2CHCH2*", "times": "4", "rev-vdW-DF2": [0.27, 0.88, 3.4, 5.0, 6.1], "r²SCAN+rVV10": [0.3, 0.98, 2.3, 4.1, 5.4], "optB88-vdW": [0.24, 0.82, 4.0, 5.5, 6.5], "RPBE": [0.3, 0.82, 4.0, 5.5, 6.5], "bonds_at_the_saddle": "Ni–C 2.02 Å", "log10_prefactor": 12.7}, {"step": "SiH4(g) → SiH4*", "rev-vdW-DF2": [-0.21, 0.0, 5.2, 5.1, 5.1], "r²SCAN+rVV10": [-0.2, 0.0, 5.2, 5.1, 5.1], "optB88-vdW": [-0.26, 0.0, 5.2, 5.1, 5.1], "RPBE": [0.09, 0.09, 3.0, 3.4, 3.7]}, {"step": "SiH4* → SiH3* + H*", "rev-vdW-DF2": [-0.73, 0.81, 3.7, 5.1, 6.1], "r²SCAN+rVV10": [-0.96, 0.76, 4.3, 5.5, 6.5], "optB88-vdW": [-0.71, 0.89, 2.9, 4.5, 5.5], "RPBE": [-0.6, 0.96, 2.2, 3.8, 5.0], "bonds_at_the_saddle": "Si–H 1.74 Å", "log10_prefactor": 12.3}, {"step": "SiH3* → SiH2* + H*", "rev-vdW-DF2": [0.04, 0.74, 4.7, 6.0, 6.9], "r²SCAN+rVV10": [-0.04, 0.82, 3.8, 5.2, 6.3], "optB88-vdW": [0.12, 0.84, 3.6, 5.1, 6.1], "RPBE": [0.11, 0.83, 3.7, 5.1, 6.2], "bonds_at_the_saddle": "Si–H 1.59 Å", "log10_prefactor": 12.5}, {"step": "SiH2* → SiH* + H*", "rev-vdW-DF2": [-0.1, 0.39, 9.5, 10.1, 10.5], "r²SCAN+rVV10": [-0.14, 0.42, 9.1, 9.8, 10.3], "optB88-vdW": [-0.12, 0.42, 9.2, 9.9, 10.3], "RPBE": [-0.13, 0.37, 9.7, 10.3, 10.7], "bonds_at_the_saddle": "Si–H 1.98 Å", "log10_prefactor": 13.5}, {"step": "SiH* → Si* + H*", "note": "Its lowest proposed path only rose, with no saddle, so the barrier is a lower bound for that path.", "rev-vdW-DF2": [-0.28, 0.14, 11.8, 12.0, 12.2], "r²SCAN+rVV10": [-0.3, 0.19, 11.3, 11.6, 11.8], "optB88-vdW": [-0.32, 0.14, 11.8, 12.0, 12.2], "RPBE": [-0.33, 0.14, 11.8, 12.0, 12.1], "log10_prefactor": 13.2}, {"step": "CH2CHCH2* + H* → CH3CHCH2*", "times": "4", "rev-vdW-DF2": [-0.15, 0.72, 6.9, 8.2, 9.1], "r²SCAN+rVV10": [-0.06, 0.79, 6.1, 7.6, 8.6], "optB88-vdW": [-0.13, 0.76, 6.4, 7.8, 8.8], "RPBE": [-0.24, 0.59, 8.2, 9.3, 10.0], "bonds_at_the_saddle": "C–H 1.38 Å", "log10_prefactor": 14.5}, {"step": "CH3CHCH2* → CH3CHCH2(g)", "times": "4", "rev-vdW-DF2": [1.07, 1.07, 7.2, 9.0, 10.3], "r²SCAN+rVV10": [1.23, 1.23, 5.4, 7.6, 9.1], "optB88-vdW": [1.1, 1.1, 6.8, 8.7, 10.1], "RPBE": [0.33, 0.33, 13.0, 13.1, 13.1], "log10_prefactor": 18.4}, {"step": "Ni* → Ni(s)", "times": "31/12", "reaction_energy_eV": {"rev-vdW-DF2": 0.28, "r²SCAN+rVV10": 0.28, "optB88-vdW": 0.23, "RPBE": 0.4}}, {"step": "31/12 Ni(s) + Si* → 1/12 Ni31Si12(s)", "reaction_energy_eV": {"rev-vdW-DF2": -1.8, "r²SCAN+rVV10": -1.89, "optB88-vdW": -1.61, "RPBE": -1.67}}]}, {"dose": "H2", "sum": "1/12 Ni31Si12(s) + 2 Ni(CH2CHCH2)* + H2(g) → Ni3Si(s) + 19/12 Ni* + 2 CH3CHCH2(g)", "steps": [{"step": "Ni(CH2CHCH2)* → Ni* + CH2CHCH2*", "times": "2", "values": "as above"}, {"step": "3/5 Ni31Si12(s) → 31/5 Ni3Si(s) + Si*", "times": "0.1389", "reaction_energy_eV": {"rev-vdW-DF2": 1.29, "r²SCAN+rVV10": 1.33, "optB88-vdW": 1.35, "RPBE": 1.31}}, {"step": "H2(g) → H2*", "rev-vdW-DF2": [-0.05, 0.0, 5.8, 5.7, 5.7], "r²SCAN+rVV10": [-0.04, 0.0, 5.8, 5.7, 5.7], "optB88-vdW": [-0.06, 0.0, 5.8, 5.7, 5.7], "RPBE": [0.02, 0.02, 5.8, 5.7, 5.7]}, {"step": "H2* → 2 H*", "rev-vdW-DF2": [-0.52, 0.8, 1.8, 3.0, 3.9], "r²SCAN+rVV10": [-0.79, 0.79, 1.9, 3.2, 4.0], "optB88-vdW": [-0.54, 0.83, 1.5, 2.8, 3.7], "RPBE": [-0.45, 0.91, 0.6, 2.1, 3.1], "bonds_at_the_saddle": "H–H 1.08 Å", "log10_prefactor": 10.1}, {"step": "CH2CHCH2* + H* → CH3CHCH2*", "times": "2", "values": "as above"}, {"step": "CH3CHCH2* → CH3CHCH2(g)", "times": "2", "values": "as above"}, {"step": "Ni* → Ni(s)", "times": "5/12", "values": "as above"}, {"step": "3 Ni(s) + Si* → Ni3Si(s)", "times": "0.1389", "reaction_energy_eV": {"rev-vdW-DF2": -1.89, "r²SCAN+rVV10": -1.98, "optB88-vdW": -1.65, "RPBE": -1.73}}]}]}, "competing_reactions": {"fastest_steps_of_each_reactant_and_ligand": {"Ni(CH2CHCH2)2*": [{"step": "Ni(CH2CHCH2)2* → Ni(CH2CHCH2)* + CH2CHCH2*", "values": "as above"}, {"step": "Ni(CH2CHCH2)2* + H* → Ni(CH2CHCH2)* + CH3CHCH2*", "note": "Its top is the highest of several saddles.", "rev-vdW-DF2": [-0.73, 0.65, 6.2, 7.5, 8.5], "r²SCAN+rVV10": [-0.71, 0.81, 4.5, 6.2, 7.3], "optB88-vdW": [-0.62, 0.68, 5.9, 7.3, 8.3], "RPBE": [-0.85, 0.54, 7.4, 8.5, 9.3], "bonds_at_the_saddle": "Ni–C 2.75 Å, C–H 1.10 Å", "log10_prefactor": 13.3}, {"step": "Ni(CH2CHCH2)2* → Ni(CH2CHCH2)(CH2CHCH)* + H*", "rev-vdW-DF2": [0.16, 1.34, 0.5, 2.6, 4.2], "r²SCAN+rVV10": [-0.01, 1.38, 0.0, 2.3, 3.9], "optB88-vdW": [0.17, 1.38, 0.1, 2.3, 3.9], "RPBE": [0.18, 1.41, -0.3, 2.0, 3.7], "bonds_at_the_saddle": "C–H 1.62 Å", "log10_prefactor": 14.5}, {"step": "Ni(CH2CHCH2)2* → Ni(CH2CHCH2)2(g)", "rev-vdW-DF2": [2.9, 2.9, -12.0, -6.8, -3.1], "r²SCAN+rVV10": [3.17, 3.17, -14.9, -9.2, -5.2], "optB88-vdW": [2.99, 2.99, -12.9, -7.6, -3.8], "RPBE": [1.52, 1.52, 2.7, 5.3, 7.2], "log10_prefactor": 18.7}], "SiH4*": [{"step": "SiH4* → SiH4(g)", "rev-vdW-DF2": [0.21, 0.21, 12.0, 12.1, 12.2], "r²SCAN+rVV10": [0.2, 0.2, 12.0, 12.2, 12.3], "optB88-vdW": [0.26, 0.26, 11.4, 11.7, 11.9], "RPBE": [-0.09, 0.0, 13.0, 13.1, 13.1], "log10_prefactor": 14.0}, {"step": "SiH4* → SiH3* + H*", "values": "as above"}], "H2*": [{"step": "H2* → H2(g)", "rev-vdW-DF2": [0.05, 0.05, 11.3, 11.2, 11.1], "r²SCAN+rVV10": [0.04, 0.04, 11.4, 11.3, 11.2], "optB88-vdW": [0.06, 0.06, 11.1, 11.1, 11.0], "RPBE": [-0.02, 0.0, 12.0, 11.8, 11.6], "log10_prefactor": 11.6}, {"step": "H2* → 2 H*", "values": "as above"}], "CH2CHCH2*": [{"step": "CH2CHCH2* → CH2CCH2* + H*", "rev-vdW-DF2": [0.18, 1.29, 1.3, 3.5, 5.0], "r²SCAN+rVV10": [0.05, 1.21, 2.2, 4.2, 5.6], "optB88-vdW": [0.23, 1.4, 0.1, 2.5, 4.2], "RPBE": [0.29, 1.42, 0.0, 2.4, 4.1], "bonds_at_the_saddle": "C–H 1.73 Å", "log10_prefactor": 14.8}, {"step": "CH2CHCH2* → CH2CHCH* + H*", "rev-vdW-DF2": [0.25, 1.54, -0.6, 2.0, 3.8], "r²SCAN+rVV10": [0.1, 1.57, -0.9, 1.8, 3.6], "optB88-vdW": [0.21, 1.61, -1.3, 1.4, 3.4], "RPBE": [0.17, 1.52, -0.4, 2.2, 4.0], "bonds_at_the_saddle": "C–H 1.41 Å", "log10_prefactor": 15.5}, {"step": "CH2CHCH2* → CH2CH* + CH2*", "rev-vdW-DF2": [0.81, 1.84, -5.0, -1.7, 0.7], "r²SCAN+rVV10": [0.8, 1.83, -4.9, -1.6, 0.8], "optB88-vdW": [0.77, 1.86, -5.1, -1.8, 0.6], "RPBE": [0.71, 1.95, -6.0, -2.5, 0.0], "bonds_at_the_saddle": "C–C 2.54 Å", "log10_prefactor": 14.6}]}, "the_precursor_alone": {"about": "One dose and purge of the precursor on the clean face at 400 °C, in rev-vdW-DF2's simulation.", "gases_given_off_less_taken_up_per_nm2": {"CH2CCH2(g)": 820, "Ni(CH2CHCH2)2(g)": -820, "CH3CHCH2(g)": 820, "H2(g)": 0.18, "C2H2(g)": 0.05, "CH3(g)": 0.023, "C2H4(g)": 0.011}, "left_on_each_nm2": {"Ni*": 16}, "one_of_its_routes": "Ni(CH2CHCH2)2(g) → Ni(s) + CH3CHCH2(g) + CH2CCH2(g)", "steps": [{"step": "Ni(CH2CHCH2)2(g) → Ni(CH2CHCH2)2*", "values": "as above"}, {"step": "Ni(CH2CHCH2)2* → Ni(CH2CHCH2)* + CH2CHCH2*", "values": "as above"}, {"step": "Ni(CH2CHCH2)* → Ni(CH2CCH2)* + H*", "rev-vdW-DF2": [0.79, 1.73, -3.0, -0.1, 2.0], "r²SCAN+rVV10": [0.78, 1.83, -4.1, -1.0, 1.3], "optB88-vdW": [0.77, 1.74, -3.1, -0.1, 2.0], "RPBE": [0.88, 1.71, -2.7, 0.2, 2.2], "bonds_at_the_saddle": "C–H 2.04 Å", "log10_prefactor": 15.2}, {"step": "Ni(CH2CCH2)* → Ni* + CH2CCH2*", "rev-vdW-DF2": [-0.34, 0.27, 9.9, 10.4, 10.8], "r²SCAN+rVV10": [-0.42, 0.31, 9.5, 10.1, 10.5], "optB88-vdW": [-0.3, 0.21, 10.6, 11.0, 11.3], "RPBE": [-0.29, 0.14, 11.4, 11.6, 11.8], "bonds_at_the_saddle": "Ni–C 2.88 Å", "log10_prefactor": 12.8}, {"step": "CH2CHCH2* + H* → CH3CHCH2*", "values": "as above"}, {"step": "CH3CHCH2* → CH3CHCH2(g)", "values": "as above"}, {"step": "CH2CCH2* → CH2CCH2(g)", "rev-vdW-DF2": [2.04, 2.04, -2.7, 0.9, 3.5], "r²SCAN+rVV10": [2.32, 2.32, -5.7, -1.5, 1.4], "optB88-vdW": [1.99, 1.99, -2.1, 1.4, 3.9], "RPBE": [1.17, 1.17, 6.5, 8.6, 10.0], "log10_prefactor": 18.9}, {"step": "Ni* → Ni(s)", "values": "as above"}]}, "by_thermodynamics": {"about": "Each reactant's most favourable overall reaction by itself or with the film, whatever its rate, among the calculated solids and this network's gases, by rev-vdW-DF2's free energy at 300 °C.", "Ni(CH2CHCH2)2": {"reaction": "7 NiSi2(s) + Ni(CH2CHCH2)2(g) → 8 NiSi(s) + 6 SiC(s) + 5 H2(g)", "electronic energy, and free energy at 200, 300 and 400 °C with each gas at 1 bar, in eV": {"rev-vdW-DF2": [-5.51, -8.08, -8.41, -8.75], "r²SCAN+rVV10": [-5.16, -7.73, -8.06, -8.4], "optB88-vdW": [-6.1, -8.66, -8.99, -9.33], "RPBE": [-2.98, -5.55, -5.88, -6.22]}, "agreement": "The functionals agree on the sign at 300 °C, where they differ by up to 3.11 eV, or 40% of its mean size."}, "SiH4": {"reaction": "SiH4(g) → Si(s) + 2 H2(g)", "electronic energy, and free energy at 200, 300 and 400 °C with each gas at 1 bar, in eV": {"rev-vdW-DF2": [-0.24, -0.74, -0.84, -0.94], "r²SCAN+rVV10": [-0.18, -0.69, -0.78, -0.88], "optB88-vdW": [-0.2, -0.7, -0.8, -0.9], "RPBE": [0.0, -0.51, -0.6, -0.7]}, "agreement": "The functionals agree on the sign at 300 °C, where they differ by up to 0.24 eV, or 32% of its mean size."}, "H2": "none"}, "decomposition_in_the_gas": {"method": "Single points in Gaussian bases in our DFT code, on PBE0-D3(BJ) structures, for the single steps that a search with the learned potential OrbMol-v2 found likeliest. Saddles have transition-state theory's rates, and bonds that break without one a ceiling, from rejoining at every collision. The rates are for 10 Pa of the vapour in 100 Pa of N2, and are forward ones alone, so less is lost where the products rejoin. Surfaces, chains and routes of several steps aren't counted, and can be far faster. Against 5 measured rates of silanes' and aluminium alkyls' eliminations at high pressure, the rates were off by a mean factor of 18.1 in ωB97M-V, 19.8 in PBE0-D3(BJ) and 86.0 in r²SCAN-D4. As free-energy barriers, in ωB97M-V, 8 differences between them of over 0.2 eV (0.68 on average) were 29% off, and 100% had the right sign. So ωB97M-V missed our pass mark (tenfold, with differences under 50% off and 85% right in sign). No transition metal's rate was checked, nor the slowing at low pressure. These rates aren't in the simulation.", "Ni(CH2CHCH2)2": {"fastest_at_400_°C": "Ni(CH2CHCH2)2 → Ni + CH2CHCH2CH2CHCH2", "doubts": ["Some of these results are doubtful; see the notes after them."], "log10 of a ceiling on the calculated channels' forward rate per second at 200, 300 and 400 °C": {"ωB97M-V": [-9.1, -4.5, -1.2], "PBE0-D3(BJ)": [-11.0, -6.0, -2.5], "r²SCAN-D4": [-18.6, -11.8, -7.0], "ωB97M(2)": [-25.7, -17.7, -12.1], "CCSD(T)": [-18.4, -12.1, -7.7]}, "notes_on_the_results": {"doubts": ["The fastest channel, Ni(CH2CHCH2)2 → Ni + CH2CHCH2CH2CHCH2, needs a change of spin, so its real rate may be lower by many powers of ten.", "ωB97M-V's energy of Ni(CH2CHCH2)2 → Ni + CH2CHCH2CH2CHCH2 is 84 kJ/mol below CCSD(T)'s 334 (both electronic), so the main value is unsure.", "The energy of Ni(CH2CHCH2)2 → Ni + CH2CHCH2CH2CHCH2 by ωB97M(2) lies 66 kJ/mol outside the other functionals' 250 to 357 (all electronic). Either side may be wrong."]}}, "SiH4": {"fastest_at_400_°C": "SiH4 → SiH2 + H2", "doubts": ["This molecule is one of the check's. At 837 °C and high pressure, ωB97M-V's rate for single molecules is 7.4 times too slow."], "log10 of the calculated channels' forward rate per second at 200, 300 and 400 °C": {"ωB97M-V": [-13.9, -9.4, -6.3], "PBE0-D3(BJ)": [-14.8, -10.2, -6.9], "r²SCAN-D4": [-15.2, -10.5, -7.2], "ωB97M(2)": [-14.9, -10.2, -7.0], "CCSD(T)": [-14.4, -9.8, -6.7]}}, "H2": {"fastest_at_400_°C": "H2 → 2 H", "log10 of a ceiling on the calculated channels' forward rate per second at 200, 300 and 400 °C": {"ωB97M-V": [-39.8, -31.6, -25.8], "PBE0-D3(BJ)": [-38.0, -30.1, -24.5], "r²SCAN-D4": [-39.4, -31.3, -25.6], "ωB97M(2)": [-39.8, -31.6, -25.8], "CCSD(T)": [-40.2, -31.9, -26.1]}}}}, "simulated_growth": {"about": "Simulated every 25 °C. Growth is the metal's atoms a nm² in the last cycle, and counts from 0.15. It's unlimited, as in chemical vapour deposition, if it's over 30 or if a dose of the precursor by itself still deposits over a quarter as much after 200 to 1,900 s of it, on the shared steps, which lack any traps or routes that this cycle's add. That deposit may then still be changing, by tenfold or more. What one reactant deposits otherwise is named at about that share, and etching is a net loss of the metal. Such rates assume an endless supply of gas. Self-limited growth needn't be saturated, since the cycle may clear the residues that stop a reactant by itself. A window is where growth is self-limited, the metal's share of the deposit is within 9 at.% of the film's, the precursor doesn't go on depositing with its residues, and no foreign solid is named. One is named only if it's favoured at the end of every dose (in unlimited growth, of the precursor's), among the elements and the incomplete set of compounds, nearly all binary, that were calculated. The face also has to hold over one atom a nm² of each of its foreign elements, even if only in whole ligands, so a solid may be favoured within a window too. Of several, the one that gains most for each of its atoms is named, though another may be more stable. Wherever growth passed those tests as self-limited, up to five cycles were also run with the precursor's dose 100 times as long, and likewise with that of any co-reactant with Al or Zn. The precursor's part of a deposit is its metal, and that co-reactant's is all the rest. Unless that part was then under 4.5 atoms a nm², or under 7.5 times the usual growth, whole runs followed with the dose 10 and 100 times as long, and one that swings gives its mean. A rise from one length to the next is steep if each usual dose's length adds over 0.15 atoms a nm², and over a quarter of the usual growth. Growth doesn't count as self-limited where that part passes 45 atoms a nm² (80 for the precursor on a metal, with a co-reactant of Si or B, or with one of Al or Zn where the precursor alone deposits under 0.15) with or after a steep rise, even if it then levels off. Where the hundredfold dose gave under 45, but over 13.5 and over 22.5 times the usual growth, a dose 1,000 times as long was run too, which counts only if its own rise is steep. All those runs start from the clean face, which a longer dose can poison sooner, so a rise can be missed. The amounts are given up to 400 °C, and not for the further runs. All four functionals put every checked deposition from a halide, a carbonyl or RuO4 too far uphill, by about half of its enthalpy's mean size, so a lack of growth, or etching, may be false even where they agree.", "doubt": "Any metal from the precursor by itself grows at this compound face's rates, though it would soon cover the face, so such growth may be false. The precursor's carbon has no sink in the model's main runs, so any that stays shuts the face, and limits the growth by assumption. A lack of deposition by the precursor alone, or a window's upper end, is therefore no sign that it's stable. In the other limit, if its carbon can also become graphite with no barrier, which may be too easy, the precursor alone first goes on depositing at 250 °C in rev-vdW-DF2. Only bare C atoms and chains become graphite, so any other fragments can jam the face, and delay that by over 100 K. At 225 °C in RPBE, where no growth is given, Ni starts to deposit within 200 more cycles, though perhaps not as the pure film. A functional was run so long at one temperature at most, so growth may start late at others too. Near or below the simulated amounts of Ni* and CH2CHCH2*, DFT's layers rebuild the face or react, so their saturation is unsure, and a real face may go on reacting.", "rev-vdW-DF2": {"outcomes": {"50 to 125 °C": "no growth of NiSi2", "150 to 175 °C": "no growth of NiSi2, with solid C favoured", "200 to 250 °C": "self-limited growth, off the film's composition, with solid C favoured", "275 to 650 °C": "unlimited growth, off the film's composition, with solid C favoured"}, "°C": [100, 150, 200, 250, 300, 350, 400], "Ni in a cycle": [0.028, 0.046, 0.35, 1.7, 8.5, 89, 800], "Si in a cycle": [0.014, 0.022, 0.12, 0.53, 1.8, 5.1, 13], "Ni from the precursor alone, with no sink for its carbon": [0.013, 0.018, 0.018, 0.42, 8.0, 89, 800], "Ni from the precursor alone, if its residues can form solids, and its carbon graphite, with no barrier": [0.013, 0.018, 0.018, 0.42, 8.0, 89, 800], "atoms a nm² in a cycle with longer doses of Ni(CH2CHCH2)2": {"225 °C": {"times as long": [1, 10, 100], "Ni": [0.81, 1.1, 6.2], "Si": [0.27, 0.27, 0.27]}, "250 °C": {"times as long": [1, 10, 100], "Ni": [1.7, 4.5, 33], "Si": [0.53, 0.53, 0.53]}}, "still_changing_in_the_last_cycle": "75 to 100 °C", "earlier_cycles_that_did_grow_where_the_last_doesn't,_if_ten_or_more": {"100 °C": 13}, "C left in broken ligands by its first dose": [9.4, 0.98, 3.1, 1.8, 0.13, 0, 0], "at_175_°C_where_the_cycles_give_no_growth": {"left_on_each_nm2": {"Ni*": 14, "Ni(CH2CHCH2)*": 3.1, "CH2CHCH*": 0.35}, "most_limiting_step": "SiH4* → SiH3* + H*, in the dose and purge of SiH4. Its barrier on the bare face is 0.81 eV. Made ten times faster both ways, it raises the growth a few cycles later from 0.12 to 1.2, the most of 10 tried that pile up no residue. Over the last 20 of 200 more cycles the mean growth is 1.2 with that haste, and 0.14 without."}}, "r²SCAN+rVV10": {"outcomes": {"50 to 125 °C": "no growth of NiSi2", "150 to 250 °C": "self-limited growth, off the film's composition", "275 to 650 °C": "unlimited growth, off the film's composition, with solid C favoured"}, "°C": [100, 150, 200, 250, 300, 350, 400], "Ni in a cycle": [0, 0.17, 1.0, 3.9, 9.5, 42, 250], "Si in a cycle": [0, 0.081, 0.38, 1.3, 3.7, 10, 27], "Ni from the precursor alone, with no sink for its carbon": [0, 0.006, 0.017, 0.49, 5.0, 40, 250], "Ni from the precursor alone, if its residues can form solids, and its carbon graphite, with no barrier": [0, 0.006, 0.017, 0.49, 5.0, 40, 250], "atoms a nm² in a cycle with longer doses of Ni(CH2CHCH2)2": {"250 °C": {"times as long": [1, 10, 100], "Ni": [3.9, 7.0, 48], "Si": [1.3, 1.3, 1.3]}}, "earlier_cycles_that_did_grow_where_the_last_doesn't,_if_ten_or_more": {"50 °C": 18, "75 °C": 19, "125 °C": 16}, "C left in broken ligands by its first dose": [11, 9.3, 7.3, 0.61, 0.51, 0.8, 0.36], "at_125_°C_where_the_cycles_give_no_growth": {"left_on_each_nm2": {"Ni*": 5.5, "Ni(CH2CHCH2)*": 3.6, "H*": 0.1}, "most_limiting_step": "SiH4* → SiH3* + H*, in the dose and purge of SiH4. Its barrier on the bare face is 0.76 eV. Made ten times faster both ways, it raises the growth a few cycles later from 0.063 to 0.6, the most of 11 tried that pile up no residue. Over the last 20 of 200 more cycles the mean growth is 0.6 with that haste, and 0.063 without."}}, "optB88-vdW": {"outcomes": {"50 to 125 °C": "no growth of NiSi2", "150 to 175 °C": "no growth of NiSi2, with solid C favoured", "200 to 225 °C": "self-limited growth, off the film's composition, with solid C favoured", "250 to 275 °C": "unlimited growth, off the film's composition, with solid C favoured", "300 °C": "growth, off the film's composition; the deposit rises steeply with a longer dose of Ni(CH2CHCH2)2, to several layers", "325 to 650 °C": "unlimited growth, off the film's composition, with solid C favoured"}, "°C": [100, 150, 200, 250, 300, 350, 400], "Ni in a cycle": [0, 0.027, 0.2, 1.7, 8.3, 78, 420], "Si in a cycle": [0, 0.011, 0.07, 0.31, 1.1, 3.2, 8.4], "Ni from the precursor alone, with no sink for its carbon": [0.021, 0.019, 0.015, 0.63, 0.3, 73, 410], "Ni from the precursor alone, if its residues can form solids, and its carbon graphite, with no barrier": [0.021, 0.019, 0.015, 0.63, 0.3, 74, 420], "atoms a nm² in a cycle with longer doses of Ni(CH2CHCH2)2": {"225 °C": {"times as long": [1, 10, 100], "Ni": [0.57, 1.1, 6.0], "Si": [0.15, 0.15, 0.15]}, "300 °C": {"times as long": [1, 10, 100], "Ni": [8.3, 60, 270], "Si": [1.1, 1.1, 1.1]}}, "still_changing_in_the_last_cycle": "125 °C", "earlier_cycles_that_did_grow_where_the_last_doesn't,_if_ten_or_more": {"125 °C": 18}, "C left in broken ligands by its first dose": [9.4, 9.5, 3.7, 5.2, 6.7, 2.4, 0.13], "at_175_°C_where_the_cycles_give_no_growth": {"left_on_each_nm2": {"Ni*": 10, "Ni(CH2CHCH2)*": 2.5, "CH2CHCH*": 1.4}, "most_limiting_step": "SiH4* → SiH3* + H*, in the dose and purge of SiH4. Its barrier on the bare face is 0.89 eV. Made ten times faster both ways, it raises the growth a few cycles later from 0.083 to 0.7, the most of 10 tried that pile up no residue. Over the last 20 of 200 more cycles the mean growth is 0.67 with that haste, and 0.078 without."}}, "RPBE": {"outcomes": {"50 to 100 °C": "no growth of NiSi2", "125 to 225 °C": "no growth of NiSi2, with solid C favoured", "250 °C": "unlimited growth, off the film's composition", "275 to 325 °C": "unlimited growth, off the film's composition, with solid C favoured", "350 to 650 °C": "unlimited growth, off the film's composition"}, "°C": [100, 150, 200, 250, 300, 350, 400], "Ni in a cycle": [0.0057, 0, 0.034, 2.3, 12, 140, 1200], "Si in a cycle": [0, 0, 0, 0, 0, 0, 0.0058], "Ni from the precursor alone, with no sink for its carbon": [0, 0.023, 0.029, 1.4, 12, 140, 1200], "Ni from the precursor alone, if its residues can form solids, and its carbon graphite, with no barrier": [0, 0.023, 0.029, 1.4, 12, 140, 1200], "still_changing_in_the_last_cycle": "125 and 200 °C", "earlier_cycles_that_did_grow_where_the_last_doesn't,_if_ten_or_more": {"225 °C": 34}, "C left in broken ligands by its first dose": [9.4, 6.4, 1.7, 4.7, 7.1, 8.9, 0], "at_225_°C_where_the_cycles_give_no_growth": {"left_on_each_nm2": {"Ni*": 14, "CH2CHCH*": 2.0, "Ni(CH2CHCH2)*": 0.45}, "Ni in a cycle, as the mean of the last 20 of 200 more": 1.1, "most_limiting_step": "Ni(CH2CHCH2)* → Ni(CH2CCH2)* + H*, in the dose and purge of SiH4. Its barrier on the bare face is 1.71 eV. Made ten times faster both ways, it raises the growth a few cycles later from 0.28 to 2.8, the most of 9 tried that pile up no residue. Over the last 20 of 200 more cycles the mean growth is 2.8 with that haste, and 1.1 without."}}, "rev-vdW-DF2, if every adsorbate crowds every other": {"50 to 150 °C": "no growth of NiSi2", "175 to 200 °C": "no growth of NiSi2, with solid C favoured", "225 to 250 °C": "no growth of NiSi2", "275 to 400 °C": "unlimited growth, off the film's composition, with solid C favoured", "425 to 650 °C": "unlimited growth, off the film's composition"}}, "one_simulated_cycle": {"about": "Cycle 100 of rev-vdW-DF2's simulation at 225 °C, on each nm². Only the largest amounts are given.", "doses": [{"dose": "Ni(CH2CHCH2)2", "gases_given_off_less_taken_up": {"Ni(CH2CHCH2)2(g)": -0.81, "CH3CHCH2(g)": 0.23, "CH2CCH2(g)": 0.23}, "left_after_its_purge": {"Ni*": 16, "Ni(CH2CHCH2)*": 3.6}, "change_in_solids": {"Ni(s)": -0.34}}, {"dose": "SiH4", "gases_given_off_less_taken_up": {"CH3CHCH2(g)": 1.0, "SiH4(g)": -0.27, "H2(g)": 0.035}, "left_after_its_purge": {"Ni*": 16, "Ni(CH2CHCH2)*": 2.6}, "change_in_solids": {"Ni(s)": 0.34, "Ni3Si(s)": -0.09, "Ni31Si12(s)": 0.03}}, {"dose": "H2", "gases_given_off_less_taken_up": {"CH3CHCH2(g)": 0.14, "H2(g)": -0.064, "CH2CCH2(g)": 0.0051}, "left_after_its_purge": {"Ni*": 16, "Ni(CH2CHCH2)*": 2.4}, "change_in_solids": {"Ni3Si(s)": 0.26, "Ni(s)": 0.031, "Ni31Si12(s)": -0.022}}]}, "simulated_window_up_to_400_°C": {"rev-vdW-DF2": "none", "r²SCAN+rVV10": "none", "optB88-vdW": "none", "RPBE": "none", "agreement": "No functional has one.", "rev-vdW-DF2, if every adsorbate crowds every other": "none", "self-limited growth, without the window's other conditions": {"rev-vdW-DF2": "200 to 250 °C", "r²SCAN+rVV10": "150 to 250 °C", "optB88-vdW": "200 to 225 °C", "RPBE": "none"}}}